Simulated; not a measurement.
{"material": "Cu(111) on ReO₃(110) (rhenium trioxide structure)", "family": "metal films on metallic oxides", "design": {"metal": "Cu(111)", "substrate": "ReO3(110)"}, "interface": "Cu(111) on ReO₃(110) (rhenium trioxide structure)", "metal_structure": "fcc", "model": "A clean film on a clean face, at 0 K. It is strained to a common cell with at least six of its atoms to a layer, and never to a smaller one or a multiple of that, even where the two lattices match, so it usually meets the face at many different sites. The work of adhesion is the work to part them, or twice the metal's surface energy if that is less. The contact angle follows from it by the Young–Dupré equation.", "method": "r²SCAN+rVV10 with PAW at 450 eV, in the DFT code. The learned potential PET-MAD searched for the face's reconstruction and the film's placing, and DFT relaxed the lowest that it found, with the ceramic's lower half held and the film's outer layers rigid. There is no dipole correction. The ceramic's surface energy is that of the lowest reconstruction that PET-MAD found in short searches of the face's smallest cell and of larger ones, by r²SCAN+rVV10, with its own PAW datasets and a smooth cutoff centred on 540 eV. It was relaxed on the slab's top, and the underside's share was taken off, so that the value is for a slab with it on both faces. A longer search might lower it. Each material's crystal, the ceramic's surface energy, the metal's and an insulator's band edges were calculated once beforehand, and aren't among this design's timed runs. The crystals and edges are from the DFT code, and a surface energy whose method isn't given above is from the DFT code.", "check_against_measurements": {"summary": "No measurement of wetting was found for these crystals, so the values are unchecked. On insulating oxides and halides, the same method's changes were 0.73 J/m² off, against 0.84 for predicting none.", "properties": {}}, "known_limit": "There is no Hubbard U, and no spin unless the metal is a magnet, so the oxide's metal ions at the cut face may be poorly described.", "warnings": ["This face is polar, so half of its outermost plane was moved to the slab's other side. A real one may be compensated otherwise."], "caution": "Some of these results are doubtful; see the notes after them.", "work_of_adhesion_J_per_m2": null, "work_to_part_J_per_m2": null, "work_to_part_before_sides_relax_J_per_m2": null, "work_to_part_by_PET_MAD_J_per_m2": null, "given_back_as_sides_relax_J_per_m2": null, "contact_angle_degrees": null, "metal_surface_energy_J_per_m2": 1.85, "ceramic_surface_energy_mean_of_both_faces_J_per_m2": 0.85, "first_layer_above_highest_ceramic_atom_angstrom": 1.38, "first_layer_to_nearest_ceramic_atom": {"Cu–O": {"least_angstrom": 2.01, "mean_angstrom": 2.26, "film_atoms": 11, "film_atoms_near_the_least": 9, "near_means_within_angstrom": 0.35}, "Cu–Re": {"least_angstrom": 3.2, "mean_angstrom": 3.7, "film_atoms": 11, "film_atoms_near_the_least": 4, "near_means_within_angstrom": 0.35}}, "in_the_top_angstrom_of_a_cell_of_the_bare_face": "1 O, for the reconstruction under the film", "area_angstrom2": 59.4, "film_principal_strains": [0.0237, -0.04], "angle_as_laid_between_film_shortest_in_plane_bond_and_face_shortest_repeat_degrees": 11.4, "k_mesh": [4, 3, 1], "crystals": ["ReO₃ is indexed in Pm-3m, with a = 3.740 Å, as DFT relaxed it. It started from the Crystallography Open Database's entry 1010031, which PET-MAD relaxed first."], "structure_relaxed_by_PET_MAD": {"cell_angstrom": [[-5.29, 3.74, 0.0], [-5.29, -7.481, 0.0], [0.0, 0.0, 29.882]], "elements": ["O", "O", "O", "Re", "Re", "Re", "O", "O", "O", "O", "O", "O", "O", "O", "O", "Re", "Re", "Re", "O", "O", "O", "O", "O", "O", "O", "O", "O", "Re", "Re", "Re", "O", "O", "O", "O", "O", "O", "O", "O", "O", "Re", "Re", "Re", "O", "O", "O", "O", "O", "O", "Cu", "Cu", "Cu", "Cu", "Cu", "Cu", "Cu", "Cu", "Cu", "Cu", "Cu", "Cu", "Cu", "Cu", "Cu", "Cu", "Cu", "Cu", "Cu", "Cu", "Cu", "Cu", "Cu", "Cu", "Cu", "Cu", "Cu", "Cu", "Cu", "Cu", "Cu", "Cu", "Cu", "Cu", "Cu", "Cu", "Cu", "Cu", "Cu", "Cu", "Cu", "Cu", "Cu", "Cu"], "positions_angstrom": [[-0.023, 0.001, 5.5], [-5.312, 0.001, 5.5], [-5.312, -3.739, 5.5], [-5.28, -3.743, 7.196], [-10.569, -3.743, 7.196], [-5.28, -0.003, 7.196], [-5.279, -1.871, 7.261], [-5.279, -5.611, 7.261], [-5.279, 1.87, 7.261], [-9.129, -3.74, 8.269], [-3.839, 0.0, 8.269], [-3.839, -3.74, 8.269], [-6.673, -3.74, 8.324], [-1.383, 0.0, 8.324], [-6.673, 0.0, 8.324], [-7.932, -3.74, 9.772], [-2.642, 0.0, 9.772], [-7.932, 0.0, 9.772], [-7.936, -1.87, 9.753], [-2.646, 1.87, 9.753], [-2.646, -1.87, 9.753], [-6.612, -3.74, 11.059], [-1.322, 0.0, 11.059], [-6.612, 0.0, 11.059], [-9.257, -3.74, 11.059], [-3.967, 0.0, 11.059], [-3.967, -3.74, 11.059], [-5.31, -3.743, 12.392], [0.009, -0.0, 12.347], [-5.284, -0.004, 12.359], [-5.274, -1.874, 12.41], [-5.306, -5.611, 12.401], [-5.292, 1.865, 12.398], [-9.293, -3.728, 13.781], [-4.012, 0.012, 13.815], [-4.024, -3.778, 13.839], [-6.617, -3.716, 13.792], [-1.272, -0.01, 13.786], [-6.576, -0.034, 13.795], [-8.008, -3.749, 15.001], [-2.607, -0.004, 14.945], [-2.618, -3.745, 14.967], [-7.946, -1.876, 15.126], [-2.632, 1.862, 15.031], [-2.647, -1.872, 15.002], [-8.779, -3.853, 16.722], [-2.22, 0.01, 16.776], [-7.544, 0.075, 16.802], [-9.847, -2.907, 18.173], [-12.667, 0.12, 18.164], [-10.358, -0.562, 18.249], [-11.768, -4.667, 18.241], [-9.389, -5.32, 18.145], [-12.233, -2.263, 18.182], [-13.772, -6.344, 18.237], [-11.286, -7.033, 18.16], [-14.245, -3.975, 18.172], [-13.234, -8.753, 18.247], [-16.114, -5.681, 18.269], [-10.89, -1.912, 20.239], [-8.483, -2.576, 20.255], [-11.392, 0.48, 20.276], [-12.816, -3.594, 20.283], [-10.402, -4.276, 20.254], [-13.293, -1.225, 20.245], [-14.721, -5.286, 20.261], [-12.327, -5.972, 20.267], [-15.22, -2.905, 20.195], [-14.256, -7.676, 20.297], [-11.85, -8.349, 20.288], [-11.922, -0.839, 22.326], [-9.518, -1.519, 22.326], [-7.113, -2.199, 22.326], [-13.846, -2.539, 22.326], [-11.441, -3.219, 22.326], [-9.037, -3.899, 22.326], [-15.769, -4.239, 22.326], [-13.365, -4.919, 22.326], [-10.96, -5.599, 22.326], [-15.288, -6.619, 22.326], [-12.884, -7.3, 22.326], [-9.999, -2.879, 24.382], [-12.884, 0.181, 24.382], [-10.48, -0.499, 24.382], [-11.922, -4.579, 24.382], [-9.518, -5.259, 24.382], [-12.403, -2.199, 24.382], [-13.846, -6.279, 24.382], [-11.441, -6.96, 24.382], [-14.326, -3.899, 24.382], [-13.365, -8.66, 24.382], [-16.25, -5.599, 24.382]]}, "structure_relaxed_by_DFT": {"cell_angstrom": [[-5.29, 3.74, 0.0], [-5.29, -7.481, 0.0], [0.0, 0.0, 29.882]], "elements": ["O", "O", "O", "Re", "Re", "Re", "O", "O", "O", "O", "O", "O", "O", "O", "O", "Re", "Re", "Re", "O", "O", "O", "O", "O", "O", "O", "O", "O", "Re", "Re", "Re", "O", "O", "O", "O", "O", "O", "O", "O", "O", "Re", "Re", "Re", "O", "O", "O", "O", "O", "O", "Cu", "Cu", "Cu", "Cu", "Cu", "Cu", "Cu", "Cu", "Cu", "Cu", "Cu", "Cu", "Cu", "Cu", "Cu", "Cu", "Cu", "Cu", "Cu", "Cu", "Cu", "Cu", "Cu", "Cu", "Cu", "Cu", "Cu", "Cu", "Cu", "Cu", "Cu", "Cu", "Cu", "Cu", "Cu", "Cu", "Cu", "Cu", "Cu", "Cu", "Cu", "Cu", "Cu", "Cu"], "positions_angstrom": [[-0.023, 0.001, 5.5], [-5.312, 0.001, 5.5], [-5.312, -3.739, 5.5], [-5.28, -3.743, 7.196], [-10.569, -3.743, 7.196], [-5.28, -0.003, 7.196], [-5.279, -1.871, 7.261], [-5.279, -5.611, 7.261], [-5.279, 1.87, 7.261], [-9.129, -3.74, 8.269], [-3.839, 0.0, 8.269], [-3.839, -3.74, 8.269], [-6.673, -3.74, 8.324], [-1.383, 0.0, 8.324], [-6.673, 0.0, 8.324], [-7.932, -3.74, 9.772], [-2.642, 0.0, 9.772], [-7.932, 0.0, 9.772], [-7.936, -1.87, 9.753], [-2.646, 1.87, 9.753], [-2.646, -1.87, 9.753], [-6.612, -3.74, 11.059], [-1.322, 0.0, 11.059], [-6.612, 0.0, 11.059], [-9.257, -3.74, 11.059], [-3.967, 0.0, 11.059], [-3.967, -3.74, 11.059], [-5.303, -3.742, 12.394], [0.009, -0.0, 12.345], [-5.282, -0.0, 12.364], [-5.283, -1.869, 12.406], [-5.307, -5.613, 12.395], [-5.286, 1.87, 12.385], [-9.276, -3.723, 13.762], [-3.97, 0.02, 13.764], [-3.977, -3.778, 13.776], [-6.61, -3.715, 13.785], [-1.255, -0.026, 13.806], [-6.566, -0.001, 13.811], [-8.002, -3.744, 14.987], [-2.607, 0.002, 14.942], [-2.617, -3.742, 14.967], [-7.938, -1.876, 15.145], [-2.622, 1.87, 15.034], [-2.684, -1.866, 15.04], [-8.801, -3.86, 16.702], [-2.153, 0.038, 16.76], [-7.445, 0.067, 16.784], [-9.835, -2.906, 18.141], [-12.656, 0.12, 18.123], [-10.346, -0.565, 18.19], [-11.749, -4.676, 18.217], [-9.373, -5.328, 18.122], [-12.21, -2.262, 18.156], [-13.748, -6.352, 18.188], [-11.243, -7.03, 18.134], [-14.21, -3.983, 18.143], [-13.215, -8.754, 18.215], [-16.091, -5.687, 18.214], [-10.878, -1.91, 20.198], [-8.473, -2.576, 20.211], [-11.381, 0.481, 20.227], [-12.804, -3.591, 20.233], [-10.392, -4.276, 20.217], [-13.284, -1.22, 20.206], [-14.714, -5.289, 20.214], [-12.324, -5.978, 20.224], [-15.208, -2.905, 20.166], [-14.249, -7.676, 20.245], [-11.843, -8.352, 20.244], [-11.922, -0.839, 22.277], [-9.517, -1.519, 22.277], [-7.113, -2.199, 22.277], [-13.845, -2.539, 22.277], [-11.441, -3.219, 22.277], [-9.036, -3.899, 22.277], [-15.769, -4.239, 22.277], [-13.364, -4.919, 22.277], [-10.96, -5.6, 22.277], [-15.288, -6.62, 22.277], [-12.883, -7.3, 22.277], [-9.998, -2.879, 24.333], [-12.883, 0.181, 24.333], [-10.479, -0.499, 24.333], [-11.922, -4.579, 24.333], [-9.517, -5.259, 24.333], [-12.402, -2.199, 24.333], [-13.845, -6.28, 24.333], [-11.441, -6.96, 24.333], [-14.326, -3.899, 24.333], [-13.364, -8.66, 24.333], [-16.25, -5.6, 24.333]]}, "notes_on_the_results": {"warnings": ["The film wasn't laid on the reconstruction whose surface energy is given, but on a costlier one. On the lower one its height, its structure and any barrier could differ a good deal."], "why_null": "Values of work_of_adhesion_J_per_m2, work_to_part_J_per_m2, work_to_part_before_sides_relax_J_per_m2, work_to_part_by_PET_MAD_J_per_m2, given_back_as_sides_relax_J_per_m2 and contact_angle_degrees that aren't known to be sound are left out."}, "run_times": ["search of a film's placings with PET-MAD (92 atoms): 96 s on 16 vCPUs (AMD EPYC).", "r²SCAN+rVV10 relaxation of a slab, 5 runs (44 to 92 atoms): 41 to 250 s each on 16 vCPUs (AMD EPYC, Intel Xeon)."]}